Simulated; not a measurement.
{"formula": "Bi2Te3", "space_group": "R-3m", "property": "a dopant's or impurity's charge states, levels and formation energy", "of": {"defect": "Co on Bi's site"}, "series": ["Guests on Bi's site in Bi2Te3 (R-3m)", "Co on Bi's site in different crystals"], "results": {"r²SCAN+rVV10": {"method": {"name": "r²SCAN+rVV10 supercell at one k-point, searched from several starting structures in PBEsol, corrected for its size, and set against HSE06's band edges, with the energies of the states that are stable or nearly so from a larger supercell of 95 atoms at four k-points", "program": "VASP 6.6.1 for the supercells and the alignment of the band edges, and our DFT code for the host's permittivities, gap in HSE06 and competing phases, with our own scripts for the search, the relaxations and the size correction", "known_error": "As it's run here, against 45 measured levels of 3d metals on a site (19 in Si or Ge), this method was 0.21 eV off on average, or 17% of the gap (101% at worst), and mostly too high, where guessing mid-gap is 24% off. Any that it didn't find in the gap (8) count as at its edge. That missed our pass mark, since it often mistook the change from one guest to another. As it's run here, 30 levels of 3d metals were 0.19 eV from measured ones on average, or 22% of their mean depth, and mostly too high. Any that it didn't find in the gap (1) count as at its edge. For impurities of all sorts it missed our pass mark in Ge, since it lacked over a fifth of the levels and it often mistook the change from one guest to another: 29 levels were 24% of the gap off on average, and mostly too high. The tests of the method as it's run here weren't blind: the calculation, and our rules for which values count, were refined after results on those cases had been seen, though nothing was fitted to them. With earlier builds and no larger supercell, a blind test passed our mark on 28 levels of Ti to Cu, nearly all in tetrahedral semiconductors, whose depths were 0.18 eV from measured ones on average (21% of the mean depth), though both in gaps of over 3.5 eV were 0.8 eV too high. Formation energies were checked only for 8 interstitial 3d metals in Si, and were 0.43 eV (16%) from measured ones on average, and mostly too low.", "formation_energies": "They are VASP's, all lowered by 0.03 eV, which is our DFT code's difference from it on single points at a charge of −1, each with its own elements. That is because VASP's PAW files here are lighter."}, "values": {"host_band_gap_in_HSE06_eV": 0.84, "stable_charges": [0, -1, -2], "further_charges_may_be_stable": true, "transition_levels": [{"charges": "0/-1", "above_valence_band_eV": 0.21, "below_conduction_band_eV": 0.63}, {"charges": "-1/-2", "above_valence_band_eV": 0.7, "below_conduction_band_eV": 0.14}], "formation_energy_with_fermi_level_at_valence_band_top_eV": {"+2": 1.9, "+1": 1.69, "0": 1.38, "-1": 1.59, "-2": 2.3}, "formation_energy_with_fermi_level_in_mid_gap_eV": 1.17, "growth_for_these_energies": {"favours_the_defect": "most", "chemical_potentials_from_elements_at_0_K_eV": {"Co": 0.0, "Bi": -0.21}, "in_equilibrium_with": ["elemental Co", "solid CoTe₂ from the Materials Project"]}, "unpaired_electrons": {"0": null, "-1": 3, "-2": 2}}, "bader_charges": {"method": "Bader's partition of r²SCAN+rVV10's density in our DFT code, on VASP's structures and spins, in units of e. They are usually much smaller than formal charges.", "by_the_cell's_charge": {"0": {"guest": 0.37, "atom_that_it_replaces": 0.75, "nearest_neighbours": [{"element": "Te", "count": 6, "mean_charge": -0.46, "in_the_perfect_crystal": -0.54}]}, "−1": {"guest": 0.66, "atom_that_it_replaces": 0.75, "nearest_neighbours": [{"element": "Te", "count": 6, "mean_charge": -0.57, "in_the_perfect_crystal": -0.54}]}, "−2": {"guest": 0.41, "atom_that_it_replaces": 0.75, "nearest_neighbours": [{"element": "Te", "count": 4, "mean_charge": -0.51, "in_the_perfect_crystal": -0.48}]}}}, "second_code": {"method": "Our DFT code repeated the stable states in r²SCAN+rVV10 as single points on VASP's structures and spins, with its own PAW files and its own energies of the elements. It then searched each for a lower electronic state, with the spin free and the atoms held. The structures, the band edges, any change in a larger supercell and any hydrogen-like estimate are taken from the first calculation, so those aren't checked.", "levels_above_valence_band": {"(0/−1)": {"VASP_eV": 0.21, "dft_eV": 0.17, "difference_as_percent_of_the_gap": -5.2}, "(−1/−2)": {"VASP_eV": 0.7, "dft_eV": 0.72, "difference_as_percent_of_the_gap": 2.4}}, "formation_energy_from_the_elements_in_mid_gap": {"VASP_eV": 1.41, "dft_eV": 1.38, "difference_as_percent": -2.3}, "search_by_charge": {"0": "It found no state more than 0.05 eV lower.", "−1": "It found no state more than 0.05 eV lower.", "−2": "It found no state more than 0.05 eV lower."}}}, "HSE06": {"method": {"name": "HSE06 supercell at one k-point, with the atoms relaxed from where r²SCAN+rVV10 left them after a search in PBEsol, and corrected for its size, with r²SCAN+rVV10's changes of energy in a larger supercell of 95 atoms at four k-points", "program": "Our DFT code, after the semilocal runs in VASP 6.6.1, with our own scripts for the search, the relaxations and the size correction", "known_error": "As it's run here, against 45 measured levels of 3d metals on a site (19 in Si or Ge), this method was 0.18 eV off on average, or 16% of the gap (101% at worst), where guessing mid-gap is 24% off. Any that it didn't find in the gap (7) count as at its edge. That missed our pass mark, since it often mistook the change from one guest to another. As it's run here, 30 levels of 3d metals were 0.18 eV from measured ones on average, or 21% of their mean depth. Any that it didn't find in the gap (5) count as at its edge. For impurities of all sorts it missed our pass mark in Ge, since it lacked over a fifth of the levels and it often mistook the change from one guest to another: 30 levels were 24% of the gap off on average, and mostly too high. The tests of the method as it's run here weren't blind: the calculation, and our rules for which values count, were refined after results on those cases had been seen, though nothing was fitted to them."}, "values": {"host_band_gap_eV": 0.86, "stable_charges": [0, -1], "further_charges_may_be_stable": true, "transition_levels": [{"charges": "0/-1", "above_valence_band_eV": null, "below_conduction_band_eV": null}]}}, "DD-RSH-CAM": {"method": {"name": "DD-RSH-CAM supercell at one k-point, with the atoms relaxed from where r²SCAN+rVV10 left them after a search in PBEsol, and also from where the other hybrid did, and corrected for its size, with r²SCAN+rVV10's changes of energy in a larger supercell of 95 atoms at four k-points", "program": "Our DFT code, after the semilocal runs in VASP 6.6.1, with our own scripts for the search, the relaxations and the size correction", "known_error": "As it's run here, against 42 measured levels of 3d metals on a site (19 in Si or Ge), this method was 0.23 eV off on average, or 19% of the gap (89% at worst), where guessing mid-gap is 24% off. Any that it didn't find in the gap (7) count as at its edge. That missed our pass mark, since it often mistook the change from one guest to another. It gave no value for 3 more. As it's run here, 27 levels of 3d metals were 0.44 eV from measured ones on average, or 51% of their mean depth. We count that as a miss. Any that it didn't find in the gap (7) count as at its edge. It gave no value for 3 more, which may be the harder ones. For impurities of all sorts it missed our pass mark in Ge, since it lacked over a fifth of the levels and it often mistook the change from one guest to another: 30 levels were 23% of the gap off on average, and mostly too high. The tests of the method as it's run here weren't blind: the calculation, and our rules for which values count, were refined after results on those cases had been seen, though nothing was fitted to them."}, "values": {"host_band_gap_eV": 0.7, "stable_charges": [0, -1], "further_charges_may_be_stable": true, "transition_levels": [{"charges": "0/-1", "above_valence_band_eV": null, "below_conduction_band_eV": null}]}}}, "agreement": "The functionals r²SCAN+rVV10, HSE06 and DD-RSH-CAM agree that this defect can turn negative (an acceptor level), but not on its charges: in r²SCAN+rVV10 it is stable at a charge of 0, −1 and −2; in HSE06 and DD-RSH-CAM at 0 and −1. A level counts here however deep it is, and needn't dope the crystal. Further charges may be stable in each. No level has a value in two of them. Levels that aren't settled in HSE06 and DD-RSH-CAM are left out of this comparison, and may differ more. These results aren't independent: the hybrids start from r²SCAN+rVV10's structures and spins, or from each other's, and try no other charge, and r²SCAN+rVV10 takes HSE06's band edges.", "formation_energy_from_the_elements_in_mid_gap": {"about": "The guest comes from its element at 0 K, and any atom that it replaces returns to its own, so no compound limits their chemical potentials. The Fermi level is in the middle of HSE06's gap, and each method has its own lowest charge there. The elements have r²SCAN's structures and magnetic orders in each method, but for weak moments and moves worth under 0.05 eV, and any change that r²SCAN found in a larger supercell is added in each. Unless it's noted otherwise, the r²SCAN and rev-vdW-DF2 values are VASP's, shifted by our DFT code's difference from it on single points in r²SCAN. The HSE06 value comes from the same code and supercells as its levels, with no dispersion forces. The rev-vdW-DF2 value comes from single points in VASP on r²SCAN's structures and spins, at each charge within 0.5 eV of the lowest in r²SCAN. HSE06's and rev-vdW-DF2's formation energies haven't been checked against measurements. The charge in mid-gap is −1 in r²SCAN+rVV10, 0 in rev-vdW-DF2.", "r²SCAN+rVV10": {"program": "VASP, shifted towards our DFT code", "charge": -1, "energy_eV": 1.38}, "HSE06": {"no_value": "It isn't settled in this method."}, "rev-vdW-DF2": {"program": "VASP, shifted towards our DFT code", "charge": 0, "energy_eV": 1.5}, "agreement": {"on_the_sign": "they agree", "spread_eV": 0.12, "spread_as_percent_of_the_mean_size": 8}}, "explaining_quantities": {"about": "These are for the first supercell, and the charges that came out stable, except those whose energy is only an estimate. Each functional relaxes from the last one's structure, and stops once it's predicted to gain under 8 meV more (16 in r²SCAN, after its first step), so distances may be a few hundredths of an Å off its own minimum, or still the last one's. One k-point can split bonds that should be equal, by as much as 6% for a soft centre in a narrow gap, and so a splitting of that size doesn't show a real distortion. A guest's move off its site may be false too. Orbitals are Kohn–Sham ones at the supercell's one k-point, which misses the band edges, and count from that functional's own valence-band top with no correction for the cell's charge, so they aren't transition levels. The nearest atoms needn't all be bonded.", "host_band_edges_on_r²SCAN+rVV10's_structure_with_the_mean_potentials_aligned": {"r²SCAN+rVV10": {"valence_band_top_eV": 0.0, "conduction_band_bottom_eV": 0.66}, "HSE06": {"valence_band_top_eV": -0.18, "conduction_band_bottom_eV": 0.66}}, "host_static_permittivity_in_r²SCAN_principal_values": [23.5, 102.9, 102.9], "r²SCAN+rVV10": {"moments_and_shares": "within VASP's atomic spheres", "nearest_atoms_of_the_replaced_atom_Å": {"Te": [3.05, 3.08, 3.11, 3.25, 3.27, 3.28]}, "by_charge": {"0": {"is_settled": false, "nearest_atoms_Å": {"Te": [2.63, 2.64, 2.65, 2.7, 2.71, 2.74]}, "guest_off_its_site_Å": 0.36, "largest_move_of_a_host_atom_Å": 0.69, "the_cell's_moment_μB": 0, "highest_filled_orbital": {"eV": -0.21, "percent_on_the_guest": 6}, "lowest_empty_orbital": {"eV": 0.66, "percent_on_the_guest": 49}}, "-1": {"nearest_atoms_Å": {"Te": [2.78, 2.78, 2.8, 2.91, 2.95, 3.15]}, "guest_off_its_site_Å": 0.17, "largest_move_of_a_host_atom_Å": 0.43, "the_cell's_moment_μB": 3, "moment_on_the_guest_μB": 2.41, "highest_filled_orbital": {"eV": -0.26, "percent_on_the_guest": 8}, "lowest_empty_orbital": {"eV": 0.75, "percent_on_the_guest": 87}}, "-2": {"nearest_atoms_Å": {"Te": [2.65, 2.66, 2.66, 2.93, 3.43, 3.48]}, "guest_off_its_site_Å": 0.26, "largest_move_of_a_host_atom_Å": 0.45, "the_cell's_moment_μB": 2, "moment_on_the_guest_μB": 1.88, "highest_filled_orbital": {"eV": 0.33, "percent_on_the_guest": 78}, "lowest_empty_orbital": {"eV": 1.17, "percent_on_the_guest": 2}}}}, "HSE06": {"moments_and_shares": "Hirshfeld's and Voronoi's, in our DFT code", "nearest_atoms_of_the_replaced_atom_Å": {"Te": [3.05, 3.07, 3.09, 3.25, 3.27, 3.27]}, "by_charge": {"-1": {"is_settled": false, "nearest_atoms_Å": {"Te": [2.8, 2.8, 2.82, 2.94, 2.97, 3.17]}, "guest_off_its_site_Å": 0.17, "largest_move_of_a_host_atom_Å": 0.39, "the_cell's_moment_μB": 3, "moment_on_the_guest_μB": 2.59, "highest_filled_orbital": {"eV": -0.27, "percent_on_the_guest": 1}, "lowest_empty_orbital": {"eV": 1.43, "percent_on_the_guest": 4}}}}, "DD-RSH-CAM": {"moments_and_shares": "Hirshfeld's and Voronoi's, in our DFT code", "nearest_atoms_of_the_replaced_atom_Å": {"Te": [3.05, 3.08, 3.11, 3.25, 3.27, 3.28]}, "by_charge": {"-1": {"is_settled": false, "nearest_atoms_Å": {"Te": [2.87, 2.88, 2.9, 3.01, 3.02, 3.21]}, "guest_off_its_site_Å": 0.13, "largest_move_of_a_host_atom_Å": 0.29, "the_cell's_moment_μB": 3, "moment_on_the_guest_μB": 2.83, "highest_filled_orbital": {"eV": -0.31, "percent_on_the_guest": 1}, "lowest_empty_orbital": {"eV": 1.27, "percent_on_the_guest": 2}}}}}, "structure": {"host": {"relaxed_in": "r²SCAN+rVV10", "relaxed_by": "our DFT code", "cell": {"a": 4.395, "c": 31.38}, "sites": [["Bi", "6c", 0, 0, 0.3984], ["Te", "3a", 0, 0, 0], ["Te", "6c", 0, 0, 0.2137]], "starting_structure": "a measured one from the Crystallography Open Database"}, "defect_in_r²SCAN+rVV10": {"supercell_vectors_Å": [[-10.987, 3.806, 0.0], [-2.197, 6.344, -10.46], [-2.197, -8.881, -10.46]], "the_16_nearest_atoms_from_the_guest_by_charge_Å": {"0, not settled": [["Te", -1.78, -1.04, 1.63], ["Te", 1.77, -1.03, 1.66], ["Te", -0.02, 2.05, 1.68], ["Te", -1.91, 1.11, -1.54], ["Te", 1.93, 1.15, -1.51], ["Te", 0.01, -2.25, -1.56], ["Bi", 4.33, 0.03, 0.31], ["Bi", -4.33, 0.03, 0.32], ["Bi", -2.14, -3.77, 0.31], ["Bi", 2.18, -3.75, 0.3], ["Bi", 2.18, 3.76, 0.34], ["Bi", -2.21, 3.74, 0.33], ["Bi", -2.16, -1.23, -3.79], ["Bi", 0.0, 2.56, -3.75], ["Bi", 2.21, -1.25, -3.77], ["Te", -4.38, -2.53, -1.74]], "-1": [["Te", 0.06, 2.23, 1.65], ["Te", -1.91, -1.18, 1.64], ["Te", 1.99, -1.13, 1.61], ["Te", -1.95, 1.18, -1.82], ["Te", 0.07, -2.33, -1.81], ["Te", 2.2, 1.27, -1.86], ["Bi", -4.25, 0.0, 0.14], ["Bi", -2.09, -3.76, 0.13], ["Bi", -2.12, 3.74, 0.15], ["Bi", 2.22, 3.76, 0.14], ["Bi", 2.26, -3.74, 0.13], ["Bi", 4.39, 0.01, 0.14], ["Bi", -2.09, -1.24, -3.96], ["Bi", 0.07, 2.57, -3.96], ["Bi", 2.29, -1.24, -3.95], ["Te", -4.31, -2.52, -1.92]], "-2": [["Te", -0.02, 2.33, 1.26], ["Te", 2.02, -1.03, 1.39], ["Te", -2.02, -1.05, 1.37], ["Te", 0.01, -2.06, -2.08], ["Te", -2.13, 1.43, -2.27], ["Te", 2.19, 1.47, -2.26], ["Bi", -2.14, -3.57, -0.2], ["Bi", 2.22, -3.56, -0.19], ["Bi", -4.3, 0.15, -0.2], ["Bi", 4.33, 0.15, -0.19], ["Bi", 2.14, 3.9, -0.21], ["Bi", -2.17, 3.89, -0.19], ["Bi", -2.13, -1.06, -4.27], ["Te", 0.04, -2.28, 4.39], ["Bi", 2.25, -1.06, -4.3], ["Bi", 0.02, 2.74, -4.32]]}}}, "notes": {"on all the methods": ["Charges from +2 to −2 were calculated, in a supercell of 50 atoms whose images lie 11.6 Å apart. There, at one mean-value k-point, away from Γ, VASP relaxed 95 defect structures with PBEsol, and then, with r²SCAN+rVV10, the best at each charge that the defect held. A relaxation stops, often at its first step in the second functional, once it is predicted to gain under 4 meV more in the first or 8 meV in the second (16 after its first step), and that gain is counted. One that runs out of steps may have up to 50 meV left. The size correction (after Kumagai and Oba) uses a static permittivity of 23 to 103 by axis. Of the structures in PBEsol, 44 began from random distortions, at charges of +2, +1, 0, −1 and −2. Where PBEsol left other forms near the best there, the lowest few were relaxed in r²SCAN+rVV10 too. Last, six in PBEsol began from the best structure of a nearby charge. That stage, with its finds carried to nearby charges, lowered the first supercell's own state by 0.09 eV at −2. Since the first supercell's size can decide between close structures, one more of them, at a charge of −1, was relaxed in r²SCAN+rVV10 in a larger one too. No clearly lower state came of that.", "An electron that might trap itself beside it wasn't sought.", "Only the nearest neighbours are listed, so longer bonds may be left out.", "Every value leaves out spin–orbit coupling, which in r²SCAN+rVV10 narrows the host's gap by 0.60 eV (88%).", "The host was relaxed with its symmetry kept. On a coarser k-mesh that both codes took, VASP's gap with the supercell's PAW files differs from our DFT code's in HSE06 by −0.060 eV (−7.1%), and in DD-RSH-CAM by −0.023 eV (−3.4%). The conduction-band bottom is set by our DFT code's gap, so depths below it from VASP's cells would change by as much against VASP's own.", "DD-RSH-CAM's share of exact exchange comes from the electronic permittivity in r²SCAN, and wasn't made self-consistent. Fitted to the screening in the random-phase approximation on r²SCAN's bands, its inverse range is 1.16 Å⁻¹.", "Spin–orbit coupling closes the host's gap in r²SCAN, or nearly does, and may invert its bands, so that gap's change may understate how far the edges move.", "The search can still miss a lower structure. In 91 settled defects of a random sample, twelve further random starting structures at each charge that they held lowered the least energy at some Fermi level by over 0.1 eV in 11, in r²SCAN's first supercell. The median of those falls was 0.4 eV (17% of the gap), and the largest 1.9 eV. Counting unstable charges too, 27 of 424 states fell by over 0.1 eV. This record's values include no such further random structures.", "At a charge of −2, the stage with random starts replaced the search's earlier state, for a gain of under 0.5 eV. That earlier state didn't go on to any larger supercell or hybrid, where it could be the lower. ", "To scale any error here, 0.1 eV is 12% of this crystal's gap in HSE06. The tests and other runs of ours that the methods' notes cite mostly used earlier builds of the programs."], "on r²SCAN+rVV10": ["Aligned by the mean electrostatic potential, HSE06's valence-band top lies 0.18 eV below r²SCAN+rVV10's, and its conduction-band bottom level with r²SCAN+rVV10's, whose gap is 0.66 eV with the supercell's settings. Unless it is said below, a deep level stays put while those edges move, so its depth changes by that edge's shift.", "With r²SCAN+rVV10, VASP also relaxed the states that are stable or nearly so in a larger supercell, of 95 atoms whose images lie 15.2 Å apart, and corrected them likewise. That changed their energies by −0.26 eV at +1, −0.38 eV at 0, −0.22 eV at −1 and −0.14 eV at −2. In that cell they and the perfect crystal were last relaxed with four k-points in place of one, which by itself changed their energies by up to 0.26 eV, except that a state with a trapped or a widely spread carrier kept one, and takes that change from a state without it. The results include those changes, while the structures are the first cell's. Any other charge takes the change of the nearest one that was repeated. Counting from the valence-band top, the first cell alone gave (0/−1) at 0.05 eV; (−1/−2) at 0.62 eV. A still larger cell might move (0/−1) and the formation energy by up to as much again, either way.", "No positive state was found to be stable in the gap (though the crossing (+1/0) lies only 0.31 eV inside the valence band).", "At a charge of 0, it has 6 Te at 2.63 to 2.74 Å, where Bi had 6 Te at 3.06 to 3.26 Å, and lies 0.4 Å off the site. At a charge of −1, with three unpaired electrons and 88% of the atoms' spin on one Co, it has 6 Te at 2.78 to 3.15 Å, where Bi had 6 Te at 3.06 to 3.26 Å. At a charge of −2, with two unpaired electrons and 93% of the atoms' spin on one Co, it has 5 Te at 2.65 to 3.43 Å, where Bi had 6 Te at 3.06 to 3.26 Å (of which 1 Te is now 3.48 Å away), and lies 0.3 Å off the site.", "Where Co has a partly filled d or f shell, its levels are less sure, since r²SCAN misplaces such a shell. The spin isn't settled, since in the first supercell, with two unpaired electrons the charge of 0 lies only about 0.08 eV higher than with none. That near the conduction-band bottom, and at so high a charge, (−1/−2) may not lie in the gap at all, given the error of the correction for the cell's size. The search stops at a charge of −2, though the defect may have room for more electrons. So a level may be missing, and the formation energy too high where the Fermi level is high.", "At a charge of +2 and +1, where it isn't stable, the last carriers may be the band's own, which only so small a cell holds near the defect.", "The chemical potentials rest on energies at 0 K in r²SCAN+rVV10, by our DFT code, of the elements, the host and any competing phases, each relaxed within its symmetry and searched for lower magnetic states in small cells. Those phases were picked from lists of known and predicted crystals by earlier calculations and learned potentials' estimates, so one may have been missed. Unmeasured cells that seem to be only the host with a little of the guest weren't counted."], "on HSE06": ["Our DFT code then relaxed the perfect cell and nine of the defect's structures in HSE06, on the same lattice but without dispersion forces. The perfect cell's atoms moved by up to 0.03 Å, which gained 0.03 eV, and the defect's structures were given the same moves beforehand. The valence-band top and the gap of 0.86 eV are HSE06's by our DFT code for the crystal's own cell, whose atoms were relaxed likewise, but on a k-mesh and with its symmetry kept. That widened the gap by 0.02 eV.", "At each structure's end our DFT code searched for a lower electronic state, with the net spin free. The atoms were held in that search, so it can miss a state that is lower only once they have moved. At a charge of +2 it found a state 0.04 eV lower, with a net moment of 0.0 μB, which isn't counted, since a carrier is in a band or a wide orbital there, which gains too much by exchange with itself in so small a cell. At a charge of +1 the state that counts is that search's, with one unpaired electron, and lies 0.35 eV below the state with one unpaired electron from which the search began, which is part of its gain on relaxing.", "With r²SCAN+rVV10, VASP also relaxed the states that are stable or nearly so in a larger supercell, of 95 atoms whose images lie 15.2 Å apart, and corrected them likewise. That changed their energies by −0.26 eV at +1, −0.38 eV at 0, −0.22 eV at −1 and −0.14 eV at −2. In that cell they and the perfect crystal were last relaxed with four k-points in place of one, which by itself changed their energies by up to 0.26 eV, except that a state with a trapped or a widely spread carrier kept one, and takes that change from a state without it. HSE06 wasn't run in that cell, and its energies at those charges are given the same changes. A still larger cell might move a level by up to as much again, either way. Any other charge takes the change of the nearest one that was repeated.", "As the Fermi level rises through the gap, the defect's charge goes from 0 to −1. (0/−1) isn't settled: at a charge of 0, a further hole may well be held like the one before it, but this method can't show by how much. It isn't known whether the defect can turn positive.", "Counting from the valence-band top, the study from r²SCAN+rVV10's energies, in HSE06's gap of 0.84 eV on r²SCAN's structure, has (0/−1) at 0.21 eV; (−1/−2) at 0.70 eV.", "At a charge of −1, with three unpaired electrons and 86% of the atoms' spin on one Co, it has 6 Te at 2.80 to 3.17 Å, where Bi had 6 Te at 3.05 to 3.25 Å.", "The defect's own relaxation in HSE06 gained 0.01 eV at +2, 0.43 eV at +1, 0.06 eV at 0, 0.03 eV at −1 and 0.05 eV at −2.", "Where Co has a partly filled d or f shell, its levels are less sure, since its starting structures and spins come from semilocal functionals, and a hybrid too can misplace such a shell.", "These further numbers aren't settled. Another state at a charge of 0 isn't counted, since some of the charge is in a band. If it is counted, then by HSE06's own states, at +2, +1, 0, −1 and −2, (0/−1) lies 0.00 eV inside the valence band. The energy of so spread a hole depends on the cell. At its one k-point, the perfect crystal's highest filled level lies 0.29 eV below the valence-band top, and the hole gains up to 0.07 eV by exchange with itself.", "The search was cut short on the side of more negative charges, so one that isn't counted may be stable near the conduction band."], "on DD-RSH-CAM": ["Our DFT code then relaxed the perfect cell and ten of the defect's structures in DD-RSH-CAM, on the same lattice but without dispersion forces. The perfect cell's atoms hardly moved. The valence-band top and the gap of 0.70 eV are DD-RSH-CAM's by our DFT code for the crystal's own cell, whose atoms were relaxed likewise, but on a k-mesh and with its symmetry kept. That hardly changed the gap. DD-RSH-CAM's share of exact exchange falls from 100% at short range to 4% at long range, which is the inverse of the crystal's electronic permittivity, and is half way between at 0.4 Å.", "At each structure's end our DFT code searched for a lower electronic state, with the net spin free. The atoms were held in that search, so it can miss a state that is lower only once they have moved. At a charge of 0 it found a state 2.17 eV lower, with a net moment of 4.0 μB, which isn't counted, since a carrier is in a band or a wide orbital there, which gains too much by exchange with itself in so small a cell. At a charge of −2 it found a state 0.44 eV lower, with a net moment of 2.0 μB, which isn't counted, since a carrier is in a band or a wide orbital there, which gains too much by exchange with itself in so small a cell.", "At a charge of 0 the defect was also relaxed from the structure and spin that it has in HSE06, which gave no clearly lower state that it holds tightly.", "With r²SCAN+rVV10, VASP also relaxed the states that are stable or nearly so in a larger supercell, of 95 atoms whose images lie 15.2 Å apart, and corrected them likewise. That changed their energies by −0.26 eV at +1, −0.38 eV at 0, −0.22 eV at −1 and −0.14 eV at −2. In that cell they and the perfect crystal were last relaxed with four k-points in place of one, which by itself changed their energies by up to 0.26 eV, except that a state with a trapped or a widely spread carrier kept one, and takes that change from a state without it. DD-RSH-CAM wasn't run in that cell, and its energies at those charges are given the same changes. A still larger cell might move a level by up to as much again, either way. Any other charge takes the change of the nearest one that was repeated.", "As the Fermi level rises through the gap, the defect's charge goes from 0 to −1. (0/−1) isn't settled: at a charge of 0, a further hole may well be held like the one before it, but this method can't show by how much. It isn't known whether the defect can turn positive.", "Counting from the valence-band top, the study from r²SCAN+rVV10's energies, in HSE06's gap of 0.8 eV, has (0/−1) at 0.21 eV; (−1/−2) at 0.70 eV. That puts (0/−1) 0.63 eV and (−1/−2) 0.14 eV below HSE06's conduction-band bottom.", "At a charge of −1, with three unpaired electrons and 94% of the atoms' spin on one Co, it has 6 Te at 2.87 to 3.21 Å, where Bi had 6 Te at 3.06 to 3.26 Å.", "In DD-RSH-CAM some of the charge is in a band at a charge of +2 and +1, so those are left out.", "The defect's own relaxation in DD-RSH-CAM gained 0.04 eV at 0, 0.10 eV at −1 and 0.12 eV at −2.", "Where Co has a partly filled d or f shell, its levels are less sure, since its starting structures and spins come from semilocal functionals, and a hybrid too can misplace such a shell.", "These further numbers aren't settled. Another state at a charge of 0 isn't counted, since some of the charge is in a band. If it is counted, then by DD-RSH-CAM's own states, at +2, +1, 0, −1 and −2, (0/−1) lies 0.05 eV inside the valence band. The energy of so spread a hole depends on the cell. At its one k-point, the perfect crystal's highest filled level lies 0.32 eV below the valence-band top, and the hole gains up to 0.07 eV by exchange with itself.", "The search was cut short on the side of more negative charges, so one that isn't counted may be stable near the conduction band."]}, "run_times": ["HSE06 single point, with a search for lower states, in our DFT code (50 atoms): 1,021 s on 8 vCPUs (Intel Xeon).", "HSE06 relaxation, with a search for lower states, in our DFT code, 10 runs (50 atoms): 866 to 9,326 s each on 8 vCPUs (AMD EPYC, Intel Xeon).", "HSE06 band edges of the host in our DFT code (5 atoms): 69 s on 16 vCPUs (Intel Xeon).", "HSE06 relaxation of the host's own cell in our DFT code (5 atoms): 56 s on 8 vCPUs (Intel Xeon).", "HSE06 band edges of the host in our DFT code (5 atoms): 27 s on 8 vCPUs (Intel Xeon).", "DD-RSH-CAM single point, with a search for lower states, in our DFT code (50 atoms): 1,189 s on 8 vCPUs (Intel Xeon).", "DD-RSH-CAM relaxation, with a search for lower states, in our DFT code, 11 runs (50 atoms): 533 to 37,498 s each on 8 vCPUs (AMD EPYC, Intel Xeon).", "DD-RSH-CAM band edges of the host in our DFT code (5 atoms): 81 s on 16 vCPUs (Intel Xeon).", "DD-RSH-CAM relaxation of the host's own cell in our DFT code (5 atoms): 15 s on 8 vCPUs (AMD EPYC).", "HSE06 single point of a reference in our DFT code, 2 runs (2 atoms): 22 to 239 s each on 8 vCPUs (AMD EPYC).", "r²SCAN+rVV10 single point, with a search for lower states, in our DFT code, 4 runs (50 atoms): 93 to 726 s each on 8 vCPUs (AMD EPYC, Intel Xeon).", "r²SCAN+rVV10 single point of a reference in our DFT code, 2 runs (2 atoms): 4 to 22 s each on 8 vCPUs (AMD EPYC)."]}